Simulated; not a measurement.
{"step": "Al(C2H5)2Cl* → Al(C2H5)Cl* + C2H5*", "face": "D0₂₃-ZrAl₃(110)", "about": "Part of a network of reactions for the thermal atomic layer deposition of ZrAl3 on itself. The slab was cut from the crystal at rev-vdW-DF2's lattice (a = 4.007, c = 17.296 Å), and is 8.6 Å thick, with its lowest 57% of atoms held and Al outermost. In rev-vdW-DF2 it had the lowest surface energy of 26 endings of 5 low-index faces that aren't polar, each in its smallest cell, at chemical potentials midway between those of the film's equilibria with its two neighbouring solids. In rev-vdW-DF2's tests of this slab with Cl, CO and an adatom, a finer k-mesh than the energies' moved an energy of adsorption by up to 0.03 eV (1.9%), a wider cell (where the site was the same) by 0.01 eV (0.7%), and more held layers by 0.05 eV (3.6%), where the percentages are of those energies' mean size. The film is taken to be this form of the crystal, though it may grow in another, or be amorphous.", "method": "Plane-wave PAW DFT in our DFT code. rev-vdW-DF2 made the structures and vibrations, from starts that learned potentials proposed, and r²SCAN+rVV10, optB88-vdW and RPBE are single points on those structures. optB88-vdW is close kin to rev-vdW-DF2, so their agreement shows little, and RPBE has no dispersion, so it binds large fragments too weakly. A star marks what is adsorbed. Each fragment is alone in its cell on a clean face, where a film that grows is crowded and rough. Energies are electronic, with no zero-point energy unless they say so. The slab is Al66Zr18, with its lowest 48 atoms held, in a cell of 1.47 nm² by 27.5 Å, with a dipole correction. Its k-mesh is 2×2 shifted for structures and 3×3 shifted for energies, which are extrapolated from a Gaussian smearing of 0.2 eV. Each energy had a search for lower electronic states. rev-vdW-DF2's also tested for a magnet, and the other methods have spin only where it found one. Wavenumbers are with the slab held still, so by the reduced mass the stretch of a bond to one of its atoms is too low, by up to about half where that atom is much the lighter. Reactants and products are each at their lowest found, and apart, from runs that aren't among those timed here. Free molecules and solids were relaxed in rev-vdW-DF2 too, in cells and meshes of their own, and each method has one cutoff for them and the slab. Atoms count as bonded within 1.22 times the sum of their covalent radii plus 0.1 Å, and hollows of different stacking aren't told apart.", "search": "The learned potential PET-MAD began 18 scans and 40 guesses with the bonds half made, and refined the lowest, which it also tried at 24 other places. Another learned potential climbed from 32 copies of the lowest tops. DFT tried 3 of the lowest paths, and a lower one may exist. Moves between sites and conformers are taken to be faster than the step. One calculator jumped between all these structures, which is the likely cause of any warning on its trajectory's energy.", "known_errors": ["Against 15 barriers of small molecules on Ru, Rh, Ir and NiAl, derived from measurements (three are those of functionals that match molecular beams, one of them RPBE), the mean absolute error was 0.41 eV (46% of the mean size) in rev-vdW-DF2, 0.50 (55%) in r²SCAN+rVV10, 0.35 (39%) in optB88-vdW and 0.16 (18%) in RPBE. On average rev-vdW-DF2 put the 7 from the gas 0.56 eV (77%) too low, the 5 splittings on the surface 0.29 eV (31%) too low and the 3 recombinations 0.28 eV (22%) too high. In rev-vdW-DF2, 29 differences between them of over 0.2 eV (0.87 on average) were 58% off, and 86% had the right sign. So rev-vdW-DF2 missed our pass mark (0.2 eV and 25%, with differences under 50% off and 85% right in sign). RPBE met it. Trends between faces are barely tested. No measured case had a halogen, a precursor or a large ligand, or was on Mo or a silicide.", "In all 26 whole reactions that were checked against tabulated enthalpies (of metal halides, carbonyls and RuO₄), all four methods put the way from the gaseous precursor to the film too far uphill, by a mean 1.6 to 1.9 eV a molecule (47% to 57% of the mean size). Their spread doesn't show this error, and how it's shared among the steps is unknown.", "A random 162 steps were searched again on PET-MAD alone, about three times as hard and from another seed. In rev-vdW-DF2 its top was over 0.1 eV lower (about 14% of a typical barrier) in 24, and that much higher in 11. Only 10 of the lower ones were converged saddles that lead to the products, and those were at most 0.5 eV lower.", "As a test of the program alone, VASP made r²SCAN+rVV10 single points on the same structures for 1099 steps of smaller fragments without spin. Its barriers differed from our DFT code's by a mean 0.004 eV (0.6% of their mean size), and by at most 0.03."], "outcome": "In DFT a rough band between a minimum of the reactants and one of the products showed no saddle above both, so the top is the highest minimum on it.", "top_above_the_reactants_eV": {"rev-vdW-DF2": 0.0, "r²SCAN+rVV10": -0.01, "optB88-vdW": 0.01, "RPBE": 0.03, "range": "0.04 eV, of values near zero (0.02 eV without RPBE)"}, "top_above_the_free_molecule_eV": {"rev-vdW-DF2": -1.64, "r²SCAN+rVV10": -1.77, "optB88-vdW": -1.61, "RPBE": -0.47, "range": "1.30 eV, 95% of their mean size (0.16 eV without RPBE)", "signs": "agree"}, "reaction_energy_eV": {"rev-vdW-DF2": -0.06, "r²SCAN+rVV10": 0.0, "optB88-vdW": -0.07, "RPBE": -0.31, "range": "0.31 eV, 282% of their mean size (0.07 eV without RPBE)", "signs": "too near zero to tell"}, "rates": {"about": "By transition-state theory, at kT/h over the highest in free energy of the top and the two sides, with no tunnelling, diffusion or count of equivalent paths. Where two fragments meet, a constant is per site, and is to be multiplied by both coverages. The adsorbate's atoms vibrate harmonically on a rigid slab, with imaginary modes and those under 50 cm⁻¹ raised to that, which understates the entropy of what is loosely bound.", "°C": [200, 300, 400], "forward": {"rev-vdW-DF2_zero_point_change_to_the_top_eV": 0.0, "rev-vdW-DF2_prefactor_over_the_top_at_300_°C_per_s": "9.4e+12", "log10_rate_constant_per_s": {"rev-vdW-DF2": [12.9, 13.0, 13.0], "r²SCAN+rVV10": [13.0, 13.0, 13.1], "optB88-vdW": [12.8, 12.9, 13.0], "RPBE": [12.6, 12.8, 12.9], "range": [0.4, 0.2, 0.2], "range_without_RPBE": [0.2, 0.1, 0.1]}}, "backward": {"rev-vdW-DF2_zero_point_change_to_the_top_eV": 0.0, "rev-vdW-DF2_prefactor_over_the_top_at_300_°C_per_s": "1.2e+12", "log10_rate_constant_per_s": {"rev-vdW-DF2": [11.3, 11.5, 11.6], "r²SCAN+rVV10": [12.0, 12.1, 12.1], "optB88-vdW": [11.1, 11.4, 11.5], "RPBE": [8.4, 9.1, 9.6], "range": [3.6, 3.0, 2.5], "range_without_RPBE": [0.9, 0.7, 0.6]}}, "from_the_gas": {"about": "Of an ideal gas that is trapped at every collision, and then either leaves or takes this step, on 15 sites a nm².", "collisions_per_site_and_s_at_10_Pa": [7400.0, 6700.0, 6200.0], "log10_chance_per_collision": {"rev-vdW-DF2": [0.0, 0.0, 0.0], "r²SCAN+rVV10": [0.0, 0.0, 0.0], "optB88-vdW": [0.0, 0.0, 0.0], "RPBE": [-0.6, -1.2, -1.6], "range": [0.6, 1.2, 1.6], "range_without_RPBE": [0.0, 0.0, 0.0]}}}, "in_rev-vdW-DF2": {"apart": {"Al(C2H5)2Cl*": "Al to 4 Al and 1 Zr; C to 1 Al; Cl to 1 Al", "Al(C2H5)Cl*": "Al to 4 Al and 1 Zr; Cl to 1 Al", "C2H5*": "C to 1 Al"}, "along_the_path": {"before": {"eV_against_the_top_on_the_structures_mesh": 0.0, "parting_Al1–C2_Å": 2.41, "bonded": "Al to 4 Al and 1 Zr; C to 1 Al; Cl to 1 Al"}, "top": {"eV_against_the_top_on_the_structures_mesh": 0.0, "parting_Al1–C2_Å": 2.41, "bonded": "Al to 4 Al and 1 Zr; C to 1 Al; Cl to 1 Al"}, "after": {"eV_against_the_top_on_the_structures_mesh": -0.01, "parting_Al1–C2_Å": 3.06, "bonded": "Al to 4 Al and 1 Zr; C to 1 Al; Cl to 1 Al"}}, "at_the_top": {"bonds_to_the_slab_Å": {"Al1–Al(s)": [2.75, 2.96, 3.06, 3.16], "Al1–Zr(s)": [2.86], "C2–Al(s)": [2.13], "Cl16–Al(s)": [2.34]}, "own_bonds_Å": {"Al1–C2": 2.41, "C2–C5": 1.53, "Al1–C9": 2.0, "C9–C12": 1.53, "Al1–Cl16": 2.48}, "bader_charge_e": -1.16, "bader_charges_e": {"Al1": 1.25, "C2": -0.79, "C5": 0.02, "C9": -0.64, "C12": 0.02, "Cl16": -0.88}, "work_function_eV": {"clean": 4.21, "with_it": 4.21}, "d_band_centre_of_the_bonded_atoms_when_clean_eV": 1.24, "largest_move_of_a_slab_atom_Å": 0.28, "wavenumbers_cm-1": "49 55 69 89 102 115 120 130 162 163 182 197 215 238 267 286 375 512 550 593 864 902 934 938 978 997 1161 1168 1186 1213 1355 1361 1383 1394 1426 1432 1440 1449 2880 2899 2907 2914 2922 2936 2958 2969 2978 2979", "structure_Å": "Al1 0.00 0.00 1.36; C2 0.38 -2.26 2.09; H3 -0.24 -1.64 2.77; H4 -0.17 -3.22 2.14; C5 1.78 -2.43 2.70; H6 1.74 -2.67 3.77; H7 2.33 -3.24 2.20; H8 2.39 -1.52 2.58; C9 0.82 0.93 2.93; H10 0.12 1.77 3.12; H11 0.72 0.27 3.81; C12 2.25 1.48 2.83; H13 2.36 2.16 1.98; H14 2.53 2.05 3.73; H15 3.00 0.68 2.71; Cl16 -2.29 0.12 2.32; Zr(s) -0.11 0.30 -1.48; Al(s) -0.60 2.77 -0.03; Al(s) -2.56 0.74 0.08; Al(s) 2.52 -0.23 -0.36; Al(s) 0.44 -2.33 -0.04"}}, "notes": ["Another path has a saddle in rev-vdW-DF2, at +0.46 eV from this top.", "No barrier was sought between the gas and its adsorbed state."], "run_times": ["a search for a fragment's poses with the learned potential PET-MAD (100 atoms): 1,193 s on 16 vCPUs (Intel Xeon).", "a search for a step's saddles with the learned potential PET-MAD (100 atoms): 1,076 s on 16 vCPUs (Intel Xeon).", "rev-vdW-DF2 search for a saddle and its ends in our DFT code, with the learned potential PET-MAD choosing the steps, 2 runs (100 atoms): 200 to 1,706 s each on 16 vCPUs (AMD EPYC, Intel Xeon).", "rev-vdW-DF2 relaxation of a slab in our DFT code (84 atoms): 34 s on 16 vCPUs (Intel Xeon).", "rev-vdW-DF2 single point on a slab in our DFT code, with a search for lower electronic states, 3 runs (84 to 100 atoms): 20 to 733 s each on 16 vCPUs (AMD EPYC, Intel Xeon).", "r²SCAN+rVV10 single point on a slab in our DFT code, with a search for lower electronic states, 2 runs (84 to 100 atoms): 112 to 212 s each on 16 vCPUs (AMD EPYC).", "optB88-vdW single point on a slab in our DFT code, with a search for lower electronic states, 2 runs (84 to 100 atoms): 71 to 112 s each on 16 vCPUs (AMD EPYC, Intel Xeon).", "RPBE single point on a slab in our DFT code, with a search for lower electronic states, 2 runs (84 to 100 atoms): 30 to 73 s each on 16 vCPUs (AMD EPYC, Intel Xeon).", "searches for saddles and their ends with a learned potential, and not DFT (100 atoms): 27 s on one shared H100.", "rev-vdW-DF2 force constants of an adsorbate by finite differences in our DFT code, 3 runs (100 atoms): 556 to 868 s each on 16 vCPUs (Intel Xeon)."]}